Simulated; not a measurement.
{"formula": "KLiPO3F·H2O", "space_group": "P2_1/c", "property": "band gap", "method": {"name": "HSE06, without phonons or spin–orbit coupling, but for the values that name the coupling", "program": "dft"}, "notes": ["Coordinates of k are in the reciprocal axes of the conventional cell."], "structure": {"cell": {"a": 5.392, "b": 7.406, "c": 12.427, "beta": 108.9}, "sites": [["K", "4e", 0.1637, 0.2232, 0.3436], ["Li", "4e", 0.3193, 0.0406, 0.6371], ["H", "4e", 0.3607, 0.5945, 0.6586], ["H", "4e", 0.456, 0.1038, 0.1581], ["P", "4e", 0.2418, 0.727, 0.9492], ["O", "4e", 0.019, 0.6245, 0.8671], ["O", "4e", 0.2694, 0.704, 0.0739], ["O", "4e", 0.4452, 0.005, 0.209], ["O", "4e", 0.5008, 0.7118, 0.9265], ["F", "4e", 0.1633, 0.5647, 0.4241]], "relaxed_in": "r²SCAN", "starting_structure": "a calculated one from the Materials Project"}, "values": {"band_gap_eV": 7.0, "gap_type": "direct", "valence_top_at": "Γ", "conduction_bottom_at": "Γ", "least_direct_gap_eV": 7.0, "band_gap_with_spin_orbit_eV": 7.0}, "ground_state": {"method": "r²SCAN", "program": "dft", "energy_above_hull_meV_per_atom": 36, "band_gap_eV": 5.83, "magnetic_order": "none"}, "notes_on_the_results": {"notes": ["The valence bands are as high at a point near k = (0, 0.3, 0), to within 0.01 eV.", "Spin–orbit coupling doesn't change the gap in r²SCAN on this structure, and so is taken not to change HSE06's."], "on_the_method": {"known_error": "In our tests on 19 crystals other than halides to which it gave over 6 eV, HSE06 missed the measured gap, mostly an edge of absorption, by 0.65 eV on average, and was usually too narrow."}}, "run_times": {"this_property": ["HSE06 single point with band energies (40 atoms, 18 k-points, bands at 7 k-points): 39 s on 16 vCPUs (AMD EPYC).", "r²SCAN+SOC single point with band energies (40 atoms, 24 k-points, with a search for the band edges over many further k-points): 32 s on 16 vCPUs (AMD EPYC).", "Together these used 19 vCPU-minutes.", "Of these, the runs added for a study of the band edges with spin–orbit coupling (methods run: r²SCAN+SOC) used 8.5 vCPU-minutes.", "A calculation may also rest on runs that weren't added for it."]}}